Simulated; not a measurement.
{"series": "ZnBr*, on the clean faces of conductors", "what_changes": "the face", "about": "These values are gathered from the members' own records, and the series may have further members that aren't given here. A pair of members is compared in the methods that have both. The methods disagree on it if two put it in opposite orders, each by more than any stated margin, and it's otherwise too close to tell if one is within that margin. Signs are counted likewise. A percentage is null where the mean size is within the margin. Agreement between methods doesn't show that they're right.", "quantities": [{"quantity": "the energy of Zn(solid) + HBr(g) → ZnBr* + 0.5 H2(g), in eV", "methods_and_checks": ["Plane-wave PAW DFT. rev-vdW-DF2 made the structures and vibrations, from starts that learned potentials proposed, and r²SCAN+rVV10, optB88-vdW and RPBE are single points on those structures. optB88-vdW is close kin to rev-vdW-DF2, so their agreement shows little, and RPBE has no dispersion, so it binds large fragments too weakly. A star marks what is adsorbed. Each fragment is alone in its cell on a clean face, where a film that grows is crowded and rough. Energies are electronic, with no zero-point energy unless they say so. Against 9 binding energies of H, O and small molecules on Ru, Rh and Ir, derived from measurements, the mean absolute error was 0.33 eV (29% of the mean size) in rev-vdW-DF2, 0.49 (43%) in r²SCAN+rVV10, 0.33 (29%) in optB88-vdW and 0.29 (25%) in RPBE. In rev-vdW-DF2, all of them were too strong. RPBE's error is mostly that of NH₃ and two alkanes, which it binds too weakly or not at all. In rev-vdW-DF2, 7 differences between them of over 0.2 eV (0.61 on average) were 25% off, and 100% had the right sign. So rev-vdW-DF2 missed our pass mark (0.2 eV and 25%, with differences under 50% off and 85% right in sign). Trends between faces are barely tested. No measured case had a halogen, a precursor or a large ligand, or was on Mo or a compound. In all 26 whole reactions that were checked against tabulated enthalpies (of metal halides, carbonyls and RuO₄), all four methods put the way from the gaseous precursor to the film too far uphill, by a mean 1.6 to 1.9 eV a molecule (47% to 57% of the mean size). Their spread doesn't show this error, and how it's shared among the steps is unknown."], "members": [{"member": "Mo(110)", "rev-vdW-DF2": -2.13, "r²SCAN+rVV10": -2.14, "optB88-vdW": -2.21, "RPBE": -1.72}, {"member": "W(110)", "note": "In DFT 2 of its 6 starts didn't stay whole, and the lowest of those became Zn* + Br*, so this minimum may be a high and short-lived one, whose energy is no guide to how strongly the face binds it.", "rev-vdW-DF2": -2.09, "r²SCAN+rVV10": -2.16, "optB88-vdW": -2.14, "RPBE": -1.69}], "agreement": {"margin": 0.05, "all methods but RPBE": {"on_each_member's_sign": {"agree": 2, "disagree": 0}, "on_each_pair's_order": {"agree": 0, "disagree": 0, "too_close_to_tell": 1}}, "all methods": {"on_each_member's_sign": {"agree": 2, "disagree": 0}, "on_each_pair's_order": {"agree": 0, "disagree": 0, "too_close_to_tell": 1}}, "r²SCAN+rVV10 against rev-vdW-DF2": {"on_each_member's_sign": {"agree": 2, "disagree": 0}, "on_each_pair's_order": {"agree": 0, "disagree": 0, "too_close_to_tell": 1}, "mean_difference": -0.04, "mean_absolute_difference_as_percent_of_the_mean_size": 1.9, "mean_absolute_difference_in_changes_between_members_as_percent_of_their_mean_size": null}, "optB88-vdW against rev-vdW-DF2": {"on_each_member's_sign": {"agree": 2, "disagree": 0}, "on_each_pair's_order": {"agree": 0, "disagree": 0, "too_close_to_tell": 1}, "mean_difference": -0.065, "mean_absolute_difference_as_percent_of_the_mean_size": 3.1, "mean_absolute_difference_in_changes_between_members_as_percent_of_their_mean_size": null}, "RPBE against rev-vdW-DF2": {"on_each_member's_sign": {"agree": 2, "disagree": 0}, "on_each_pair's_order": {"agree": 0, "disagree": 0, "too_close_to_tell": 1}, "mean_difference": 0.405, "mean_absolute_difference_as_percent_of_the_mean_size": 19.2, "mean_absolute_difference_in_changes_between_members_as_percent_of_their_mean_size": null}}}]}